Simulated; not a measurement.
{"formula": "Zr3N4", "space_group": "I-43d", "property": "core-level binding energy in X-ray photoemission", "of": {"line": "Zr 3d5/2"}, "method": {"name": "HSE06 without the valence electrons' spin–orbit coupling, with a core electron taken out of one atom in a supercell of 56 atoms, and the valence electrons relaxed (ΔSCF)", "program": "dft", "known_error": "In our tests without moments, this calculation in HSE06 put 15 measured lines of elements past Ti too low by 0.4 to 2.8 eV, so only differences between one element's crystals should be set against measurements."}, "notes": ["The hole leaves the supercell charged. The DFT code adds 0.22 eV for its periodic images, with the electrons' permittivity of 11.2 that it gives in r²SCAN.", "Counted from the valence band's top, an energy tells as much of that top as of the atom's charge, and a spectrum that is counted from the Fermi level would lie higher.", "The energies are the calculation's own, with no measured line to set their scale. In the supercell, the DFT code's search for a lower state of the electrons was off. Satellites, vibrations and surfaces are left out.", "The remaining notes are on the crystal's structure and ground state.", "The measured crystal that matches it was made under high pressure, and may be only metastable at normal pressure.", "A real form can lie above another if it is made at high pressure or temperature. DFT can also misrank two forms, as r²SCAN puts rutile above anatase, and hcp Co above bcc."], "caution": "The crystal's structure or ground state is in some doubt; see the notes after the results.", "structure": {"cell": {"a": 6.776}, "sites": [["Zr", "12a", 0.375, 0, 0.25], ["N", "16c", 0.0647, 0.0647, 0.0647]], "relaxed_in": "r²SCAN", "starting_structure": "a measured one from the Crystallography Open Database"}, "values": {"binding_energy_from_the_valence_band_top_eV": 178.54, "counted_from": "the valence band's top"}, "ground_state": {"method": "r²SCAN", "program": "dft", "energy_above_hull_meV_per_atom": 61, "magnetic_order": "none"}, "notes_on_the_results": {"notes": ["The same calculation in plain r²SCAN gives 180.17 eV. Part of that difference is the core's own, and alike in all of the element's crystals.", "The remaining notes are on the crystal's structure and ground state.", "The crystal lies 61 meV per atom above another structure of this formula, one from the Materials Project in space group Pnma.", "At its size, the gap in r²SCAN is typically 20 to 40% too narrow, by our tests, and can be under half the real one."]}, "run_times": {"this_property": ["HSE06 single point (14 atoms, 4×4×4 k-mesh): 36 s on 16 vCPUs (AMD EPYC).", "r²SCAN DFPT permittivity and Born charges with their ground state (14 atoms, 6×6×6 k-mesh, 6×6×6 k-mesh for the density and further k-points of its own for the field's response): 10 s on 16 vCPUs (AMD EPYC).", "pydefect, image-charge correction: 2 s on 4 vCPUs (Intel Xeon).", "HSE06 ΔSCF core-level binding energy from a ground state and a spin-polarised core-hole run (56 atoms, 16 k-points): 13 min on 16 vCPUs (AMD EPYC).", "r²SCAN single point (14 atoms, 4×4×4 k-mesh): 3 s on 4 vCPUs (AMD EPYC).", "r²SCAN ΔSCF core-level binding energy from a ground state and a spin-polarised core-hole run (56 atoms, 16 k-points): 41 s on 16 vCPUs (AMD EPYC).", "Together these used 3.9 vCPU-hours."]}}